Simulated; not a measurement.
{"formula": "Y2ScMg", "space_group": "P4mm", "property": "magnetic ground state among collinear orders", "method": {"name": "r²SCAN", "program": "dft", "known_error": "On metals with no moment on V to Ni or in an f shell in our tests, it told rightly whether a magnet has a net moment or is an antiferromagnet in 4 of 7, gave moments to 7 of 18 that have no magnetic order, and made weak magnets' moments several times too large. Its competing phases and elements may have used any of our builds. Put on one zero, their energies agreed within 0.13 meV per atom in nine of ten, but about one magnetic run in fifty ended in another state."}, "notes": ["The moments are spins alone, and a site's is that within a sphere whose radius is about 0.4 of its atom's shortest bond.", "A label such as Y1 counts that element's sites, in the structure's order.", "r²SCAN can give a metal moments that are too large, or that the real one lacks, and can choose the wrong order."], "caution": "Some of these results are doubtful; see the notes after them.", "structure": {"cell": {"a": 3.638, "c": 8.628}, "sites": [["Y", "1a", 0, 0, 0], ["Y", "1b", 0.5, 0.5, 0.2865], ["Sc", "1a", 0, 0, 0.5449], ["Mg", "1b", 0.5, 0.5, 0.7527]], "relaxed_in": "r²SCAN", "starting_structure": "a calculated one from the Alexandria database"}, "values": {"magnetic_order": "ferrimagnetic", "kind_of_order_is_decided_in_this_method": true, "net_moment_μB_per_formula_unit": 0.06, "magnetisation_T": 0.007, "site_moments_μB": {"Y1": -0.33, "Sc": 0.43}, "spin_polarisation_at_fermi_level_percent": -7, "list_of_orders": [{"order": "the ground state's order (spins opposed in none of the Y1–Y1 pairs at 3.64 Å, all of the Sc–Y1 pairs at 3.93 Å and all at 4.70 Å)", "energy_meV_per_magnetic_atom": 0}, {"order": "spins opposed in none of the Y1–Y1 pairs at 3.64 Å, none of the Sc–Y1 pairs at 3.93 Å and all at 4.70 Å", "energy_meV_per_magnetic_atom": 4.0}, {"order": "spins opposed in half of the Y1–Y1 pairs at 3.64 Å, none of the Sc–Y1 pairs at 3.93 Å and none at 4.70 Å (0.2 μB on Y and 0.3 μB on Sc)", "energy_meV_per_magnetic_atom": 25}]}, "ground_state": {"method": "r²SCAN", "program": "dft", "energy_above_hull_meV_per_atom": 53}, "notes_on_the_results": {"notes": ["By their coarse meshes of k-points, the list's energies can be several meV off.", "The polarisation is averaged over about 0.1 eV, and is negative since it favours the minority spin.", "Spins are parallel out to 3.64 Å, and opposed in all of the Sc–Y1 pairs at 3.93 Å and in all at 4.70 Å.", "This is the lowest state found from 12 collinear starts. The list's distances and energies, per magnetic atom, are from rougher runs with fewer k-points, on the structure relaxed from parallel spins. Some spins of a parallel start turned over by themselves, so there is no relaxed parallel state to compare with. The list leaves out further states, from +28 up. The atoms that count as magnetic here are half of the Y and all of the Sc."]}}